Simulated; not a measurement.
{"formula": "SrCaMgSbAs", "space_group": "Cmc2_1", "property": "point defect", "of": {"defect": "O on Sb's site"}, "method": {"name": "HSE06 supercell at one k-point, with the atoms held where r²SCAN+rVV10 left them after a search in PBEsol, and corrected for its size", "program": "VASP 6.6.1, with our DFT code for the band gap and the permittivities, and pydefect 0.10.1 for the correction"}, "notes": ["Charges from +1 to −1 were calculated, in a supercell of 50 atoms whose images lie 11.7 Å apart. There, at one mean-value k-point, away from Γ, VASP relaxed eleven defect structures with PBEsol, and then, with r²SCAN+rVV10, the best at each charge that the defect held. A relaxation stops, often at its first step in the second functional, once it is predicted to gain under 4 meV more in the first or 8 meV in the second, and that gain is counted. One that runs out of steps may have up to 50 meV left. The size correction (after Kumagai and Oba) uses a static permittivity of 13.5 to 15.1 by axis.", "Only the nearest neighbours are listed, so longer bonds may be left out.", "The remaining notes are on the crystal's structure and ground state.", "The gap in r²SCAN+rVV10 is typically 20 to 30% too narrow, by our tests.", "With spin–orbit coupling a gap in r²SCAN+rVV10 is usually too narrow, so it needn't be nearer the real one than the gap without."], "caution": "Some of these results are doubtful; see the notes after them.", "structure": {"cell": {"a": 4.494, "b": 17.094, "c": 7.605}, "sites": [["Sr", "4a", 0, 0.2106, 0], ["Ca", "4a", 0, 0.0344, 0.3557], ["Mg", "4a", 0, 0.4036, 0.1879], ["Sb", "4a", 0, 0.4348, 0.5639], ["As", "4a", 0, 0.1676, 0.5975]], "relaxed_in": "r²SCAN+rVV10", "starting_structure": "a calculated one from the Open Quantum Materials Database"}, "values": {"host_band_gap_eV": 1.56, "stable_charges": [1, 0, -1], "transition_levels": [{"charges": "+1/0", "above_valence_band_eV": 1.27, "below_conduction_band_eV": 0.29}, {"charges": "0/-1", "above_valence_band_eV": 1.48, "below_conduction_band_eV": 0.08}]}, "ground_state": {"method": "r²SCAN+rVV10", "program": "our DFT code", "energy_above_hull_meV_per_atom": 0, "magnetic_order": "none"}, "notes_on_the_results": {"notes": ["VASP then ran HSE06 on three of the defect's structures and on the perfect cell, with the atoms held. Those are the states that were stable in r²SCAN or might become so, and the hybrid hasn't tested any other charge. The valence-band top is the perfect cell's highest level, moved by r²SCAN's step from its k-point to the true top, and the gap of 1.6 eV is HSE06's by our DFT code. These values leave out spin–orbit coupling, which narrows the ground state's gap by 0.14 eV.", "As the Fermi level rises through the gap, the defect's charge goes from +1 to 0, then −1. (+1/0) lies 1.27 eV above the valence-band top and 0.29 eV below the conduction-band bottom. (0/−1) lies 1.48 eV above the valence-band top and 0.08 eV below the conduction-band bottom.", "Counting from the valence-band top, the study from r²SCAN+rVV10's energies, in the same gap, has (+1/0) at 1.19 eV; (0/−1) at 1.51 eV.", "At a charge of +1, it has 2 Mg at 2.07 to 2.10 Å and 2 Ca at 2.37 Å, where Sb had 2 Mg at 2.91 Å, 4 Ca at 3.20 to 3.23 Å and 2 Sr at 3.39 Å (of which 2 Sr are now 4.27 Å away and 2 Ca are now 3.92 to 3.96 Å away), and lies 1.3 Å off the site. At a charge of 0, with one unpaired electron and 58% of the atoms' spin on one Mg, one O, one Sr and two As, it has 1 Mg at 1.97 Å and 3 Ca at 2.29 to 2.36 Å, where Sb had 2 Mg at 2.91 Å, 4 Ca at 3.20 to 3.23 Å and 2 Sr at 3.39 Å (of which 2 Sr are now 4.47 to 4.78 Å away, 1 Ca is now 3.62 Å away and 1 Mg is now 4.13 Å away), and lies 1.3 Å off the site, and 2 Ca atoms have moved 0.7 to 0.8 Å towards the defect's site. At a charge of −1, it has 1 Mg at 1.95 Å and 3 Ca at 2.26 to 2.30 Å, where Sb had 2 Mg at 2.91 Å, 4 Ca at 3.20 to 3.23 Å and 2 Sr at 3.39 Å (of which 2 Sr are now 4.54 to 4.85 Å away, 1 Ca is now 3.66 Å away and 1 Mg is now 4.08 Å away), and lies 1.4 Å off the site, and 2 Ca atoms have moved 0.7 to 0.9 Å towards the defect's site.", "The charge 0 is stable by only 0.10 eV, which is within this method's error, so it may not be stable at all. The level (0/−1) lies so near the conduction-band bottom that the charge −1 may not be stable."], "on_the_method": {"known_error": "Twenty donors' levels were 0.13 eV from measured ones on average, but the eight deeper than 0.1 eV were 0.3 off and the worst 1.2."}}, "run_times": {"this_property": ["Our DFT code, r²SCAN single point, 2 runs (10 atoms): 16 s (45 k-points) and 40 s (160 k-points) on 4 vCPUs (Intel Xeon).", "Our DFT code, r²SCAN single point with band energies, 2 runs (10 atoms, 45 k-points): 20 s (bands at 8 k-points) and 54 s (bands at 62 k-points) on 4 vCPUs (Intel Xeon).", "Our DFT code, HSE06 single point with band energies (10 atoms, 48 k-points, bands at 1 k-point): 2.4 min on 16 vCPUs (Intel Xeon).", "Our DFT code, r²SCAN single point with band energies (10 atoms, 80 k-points, bands at 4 k-points): 21 s on 4 vCPUs (Intel Xeon).", "Our DFT code, r²SCAN DFPT Γ-point phonons, permittivity and Born charges with their ground state (10 atoms, 80 k-points, further k-points of its own for the field's response): 56 s on 16 vCPUs (AMD EPYC).", "pydefect, finite-size charge corrections, 12 runs: 2 to 3 s each on 4 vCPUs, summing to 27 s.", "Its runs, timed or not, include those on the perfect crystal, and the semilocal search for the defect's structures."]}}